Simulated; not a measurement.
{"material": "CaSn3", "space_group": "Pm-3m (221)", "method": "Plane-wave PAW DFT in our DFT code, on a perfect, fully ordered crystal, which may really be disordered, or stable only at another pressure or temperature. The main method, r²SCAN, relaxed it at 0 K within its space group, and searched its primitive cell for a lower electronic or magnetic state. Its Fermi surface is in r²SCAN, PBEsol, LAK (the meta-GGA of Lebeda, Aschebrock and Kümmel), HSE06 and r²SCAN with spin–orbit coupling, all from that structure and any moments, with no further search. Spin–orbit coupling is left out unless it's named. The interpolated bands were cut into sheets at a row of energies, for a thermal mean at 295 K, and Chambers's formula was summed over the electrons' semiclassical orbits on them, without magnetic breakdown. Except in any section on phonons, the scattering isn't calculated. Every state is assumed to have either the same mean free path λ or the same relaxation time, whose size then cancels from the weak-field Hall coefficient. In r²SCAN, PBEsol, LAK, HSE06 and r²SCAN with spin–orbit coupling the sheets are the program's coarser ones, since the run with the usual ones failed. The Hall tensors for assumed scattering in r²SCAN, PBEsol, LAK, HSE06 and r²SCAN with spin–orbit coupling, at 295 K, and any bands' parts of them, come instead from further runs, in which our own code summed the weak-field limit of Chambers's formula over the sheets' triangles, with no orbits. Those sheets were cut at the usual accuracy, though in r²SCAN, LAK, HSE06 and r²SCAN with spin–orbit coupling without the program's optional refinement.", "definitions": "The Hall tensor R is that of E = (R B) × J, and is negative for electrons. Its mean is a third of its trace. The Hall density is 1/|eR|, from that mean, and counts the carriers only for a single round pocket. ρλ is the resistivity times an equal path, and its mean is that of the mean conductivity. The Hall mobility is the size of the mean R over the mean resistivity, so in an anisotropic metal it mixes directions. It's left out where the anisotropy is extreme, or puts it above the mobility for every choice of axes. The ballistic conductance is per area of the named plane. x lies along a, y in the plane of a and b, and z at right angles to both.", "tests": "Our tests, as shares of a Hall tensor's largest component (or of 0.5e-10 m³/C, if that is more), for assumed scattering: in the main method, finer meshes and sheets moved about 4,000 metals' tensors at 0 K by a median 0.3%, about one in 100 by over 10%, and the worst by 56%. Our own sum over the triangles stands in for the orbits where the usual sheets failed, where ρλ differs over tenfold between directions, or where the tensors at 0 and 295 K lie very far apart. In PBEsol, VASP with BoltzTraP2 repeated 131 cells of up to 8 atoms within a median 2.5% for equal paths and 5% for equal times, though a tenth were over about 20% off, and the worst 73%. The finer settings moved the mean transverse magnetoresistance at 100 T nm by a median 0.3% of itself and up to 20%, where it's over 0.001%. HSE06's k-mesh is twice as coarse as the others', and neither it nor the phonons' meshes were tested.", "lab_check": "Our Hall coefficients missed their lab check, which was fixed beforehand for equal paths. In 15 nonmagnetic compounds at room temperature, two of them silicides and none an aluminide, the main method's differed from the measured ones by a median 59%, with one sign wrong, and 5 of 14 elements' signs were wrong too. For equal times the compounds' differed by 57%, with no sign wrong. With the phonons' own scattering they differed by 39%, with no sign wrong, in the 14 that gave a value. Most of the measurements are of films or were read off figures, and three doubtful ones were left out. Other studies of three of our worst misses, which we looked for only afterwards, differ from those used by up to tenfold and lie nearer to ours, so these figures may overstate our errors up to twofold.", "series": ["Crystals in Pm-3m with 3 Sn and 1 X in the primitive cell: Hall coefficients", "Crystals in Pm-3m with 1 Ca and 3 X in the primitive cell: Hall coefficients"], "doubts": ["Some of these results are doubtful; see the notes after them."], "with_the_phonons'_scattering": {"method": "The linearised Boltzmann equation was solved at 295 K, at each functional's own 0 K lattice and without spin–orbit coupling, with harmonic phonons and their couplings from density-functional perturbation theory. It leaves out thermal expansion, anharmonicity, defects and all other scattering. The mean free path is ρλ over the resistivity, averaged over three axes.", "by_method": {"PBEsol": {"Hall_coefficient_1e-10_m3_C": 4.58, "resistivity_uohm_cm": 17.9, "mean_free_path_nm": 11.0, "Hall_mobility_cm2_V_s": 26.0, "cell_lengths_A": [4.689, 4.689, 4.689]}}, "no_result": {"r²SCAN": "Its harmonic phonons have imaginary modes, of up to 6.2i meV, beside which the scattering has no converged value.", "RPBE": "Its harmonic phonons have imaginary modes, of up to 4.7i meV, beside which the scattering has no converged value."}, "the_resistivity's_lab_check": "This method missed its lab check. At room temperature the main method differed from the measured phonon-limited resistivities of 10 compounds by a factor of 1.6 on average (7 too low). Studies of one compound can differ by 70%. It differed from 16 less certain values, most of which include defects' resistance, by a factor of 1.9 on average (15 too low)."}, "Hall_coefficient_at_295_K_for_assumed_scattering_1e-10_m3_C": {"r²SCAN": {"equal_mean_free_paths": 3.56, "equal_relaxation_times": 4.3}, "PBEsol": {"equal_mean_free_paths": 2.65, "equal_relaxation_times": 3.32}, "LAK": {"equal_mean_free_paths": 2.93, "equal_relaxation_times": 3.61}, "HSE06": {"equal_mean_free_paths": 3.79, "equal_relaxation_times": 4.48}, "r²SCAN with spin–orbit coupling": {"equal_mean_free_paths": 3.61, "equal_relaxation_times": 3.48}}, "its_mean_for_equal_paths": {"sign": "All 5 methods with a value have it positive, though they share that assumption.", "range_across_methods_1e-10_m3_C": 1.14, "as_percent_of_their_mean_size": 34.0}, "from_that_mean": {"r²SCAN": {"sign": "as of holes", "Hall_density_1e22_per_cm3": 1.76, "Hall_density_per_atom": 0.467, "Hall_mobility_for_each_nm_of_path_cm2_V_s": 1.78}, "PBEsol": {"sign": "as of holes", "Hall_density_1e22_per_cm3": 2.36, "Hall_density_per_atom": 0.627, "Hall_mobility_for_each_nm_of_path_cm2_V_s": 1.27}, "LAK": {"sign": "as of holes", "Hall_density_1e22_per_cm3": 2.13, "Hall_density_per_atom": 0.567, "Hall_mobility_for_each_nm_of_path_cm2_V_s": 1.61}, "HSE06": {"sign": "as of holes", "Hall_density_1e22_per_cm3": 1.65, "Hall_density_per_atom": 0.438, "Hall_mobility_for_each_nm_of_path_cm2_V_s": 1.92}, "r²SCAN with spin–orbit coupling": {"sign": "as of holes", "Hall_density_1e22_per_cm3": 1.73, "Hall_density_per_atom": 0.46, "Hall_mobility_for_each_nm_of_path_cm2_V_s": 1.71}}, "by_band_in_r²SCAN_for_equal_paths": {"about": "The bands near the Fermi level, upwards in energy, but for those with next to no part. Two that a screw axis sticks together on a face of the zone count as one.", "bands": [{"percent_of_the_conductivity": 44.7, "part_of_the_mean_Hall_coefficient_1e-10_m3_C": 16.3}, {"percent_of_the_conductivity": 54.2, "part_of_the_mean_Hall_coefficient_1e-10_m3_C": -11.8}, {"percent_of_the_conductivity": 1.0, "part_of_the_mean_Hall_coefficient_1e-10_m3_C": -0.941}]}, "magnetoresistance": {"about": "The rise of the resistivity in a field, in % and to no finer than 0.001, for equal paths. It depends only on the field times the path. A mean is over fields and currents along x, y and z. These values have no lab check.", "transverse_mean": {"r²SCAN": {"100 T nm": 7.3, "1000 T nm": 130.0}, "PBEsol": {"100 T nm": 7.6, "1000 T nm": 140.0}, "LAK": {"100 T nm": 6.7, "1000 T nm": 120.0}, "HSE06": {"100 T nm": 7.2, "1000 T nm": 130.0}, "r²SCAN with spin–orbit coupling": {"100 T nm": 6.9, "1000 T nm": 130.0}}, "longitudinal_mean": {"r²SCAN": {"100 T nm": 2.4, "1000 T nm": 26.0}, "PBEsol": {"100 T nm": 2.3, "1000 T nm": 24.0}, "LAK": {"100 T nm": 2.4, "1000 T nm": 27.0}, "HSE06": {"100 T nm": 2.3, "1000 T nm": 25.0}, "r²SCAN with spin–orbit coupling": {"100 T nm": 2.1, "1000 T nm": 24.0}}}, "Fermi_surface": {"r²SCAN": {"rho_lambda_1e-16_ohm_m2": 20.0, "mean_speed_1e5_m_s": 10.5, "ballistic_conductance_1e15_S_m2": {"(001)": 0.368, "(110)": 0.376, "(111)": 0.374}}, "PBEsol": {"rho_lambda_1e-16_ohm_m2": 20.8, "mean_speed_1e5_m_s": 9.95, "ballistic_conductance_1e15_S_m2": {"(001)": 0.346, "(110)": 0.36, "(111)": 0.361}}, "LAK": {"rho_lambda_1e-16_ohm_m2": 18.2, "mean_speed_1e5_m_s": 10.9, "ballistic_conductance_1e15_S_m2": {"(001)": 0.41, "(110)": 0.413, "(111)": 0.407}}, "HSE06": {"rho_lambda_1e-16_ohm_m2": 19.7, "mean_speed_1e5_m_s": 11.3, "ballistic_conductance_1e15_S_m2": {"(001)": 0.37, "(110)": 0.38, "(111)": 0.379}}, "r²SCAN with spin–orbit coupling": {"rho_lambda_1e-16_ohm_m2": 21.1, "mean_speed_1e5_m_s": 10.0, "ballistic_conductance_1e15_S_m2": {"(001)": 0.347, "(110)": 0.355, "(111)": 0.354}}}, "at_0_K": {"Hall_coefficient_1e-10_m3_C": {"r²SCAN": {"equal_mean_free_paths": 3.74, "equal_relaxation_times": 4.49}}, "largest_change_of_a_component_with_finer_meshes_and_sheets_in_r²SCAN": {"equal_mean_free_paths": {"1e-10_m3_C": 0.009, "percent_of_the_largest_component": 0.2}, "equal_relaxation_times": {"1e-10_m3_C": 0.019, "percent_of_the_largest_component": 0.4}}}, "second_code": {"method": "VASP 6.6.1's PBEsol bands on the same structure, interpolated by BoltzTraP2 and summed at 295 K by our own code. That interpolation converges slowly where bands cross, so its values on a coarser mesh are given too.", "Hall_coefficient_1e-10_m3_C_from_1540_distinct_k_points": {"equal_mean_free_paths": 1.44, "equal_relaxation_times": 1.66}, "Hall_coefficient_1e-10_m3_C_from_680_distinct_k_points": {"equal_mean_free_paths": 1.22, "equal_relaxation_times": 0.95}, "largest_difference_from_dft's_PBEsol_as_percent_of_its_largest_component": {"equal_mean_free_paths": 46.0, "equal_relaxation_times": 50.0}}, "copper_calculated_likewise": {"Hall_coefficient_at_295_K_1e-10_m3_C": {"with_the_phonons'_scattering": {"r²SCAN": -0.399, "PBEsol": -0.389, "RPBE": -0.477}, "equal_mean_free_paths": {"r²SCAN": -0.357, "PBEsol": -0.358, "LAK": -0.35, "HSE06": -0.375}, "equal_relaxation_times": {"r²SCAN": -0.452, "PBEsol": -0.453, "LAK": -0.444, "HSE06": -0.472}}, "transverse_magnetoresistance_at_100_T_nm_percent": {"r²SCAN": 0.027, "PBEsol": 0.027, "LAK": 0.027, "HSE06": 0.028}}, "structure_in_r²SCAN": {"conventional_cell": {"lengths_A": [4.7393, 4.7393, 4.7393], "angles_deg": [90.0, 90.0, 90.0]}, "primitive_vectors_A": [[4.7393, 0.0, 0.0], [0.0, 4.7393, 0.0], [0.0, 0.0, 4.7393]], "fractional_sites": [["Ca", 0.0, 0.0, 0.0], ["Sn", 0.0, 0.5, 0.5], ["Sn", 0.5, 0.0, 0.5], ["Sn", 0.5, 0.5, 0.0]]}, "notes_on_the_results": {"doubts": ["Its lattice has imaginary harmonic phonons at 295 K in r²SCAN and RPBE, of up to 6.2i meV. Whether the real crystal keeps this structure wasn't calculated.", "In r²SCAN its bands' parts of the mean Hall coefficient for equal paths nearly cancel, so unequal scattering could change even its sign."]}, "run_times": ["r²SCAN relaxation of the crystal, with a search for lower electronic states, in our DFT code (4 atoms): 35 s on 32 vCPUs (Intel Xeon).", "r²SCAN Fermi sheets at 295 K, with their orbits in a magnetic field, in our DFT code, in which at least one calculation stopped for want of memory: 13 s on 16 vCPUs (AMD EPYC).", "r²SCAN Fermi sheets at 295 K, with their orbits in a magnetic field, in our DFT code (4 atoms): 113 s on 16 vCPUs (Intel Xeon).", "r²SCAN Fermi sheets at 0 K, with their orbits in a magnetic field, in our DFT code, 2 runs (4 atoms): 42 to 53 s each on 16 vCPUs (AMD EPYC).", "PBEsol Fermi sheets at 295 K, with their orbits in a magnetic field, in our DFT code, in which at least one calculation stopped for want of memory: 14 s on 16 vCPUs (AMD EPYC).", "PBEsol Fermi sheets at 295 K, with their orbits in a magnetic field, in our DFT code (4 atoms): 62 s on 16 vCPUs (Intel Xeon).", "LAK Fermi sheets at 295 K, with their orbits in a magnetic field, in our DFT code, in which at least one calculation stopped for want of memory: 24 s on 16 vCPUs (AMD EPYC).", "LAK Fermi sheets at 295 K, with their orbits in a magnetic field, in our DFT code (4 atoms): 81 s on 16 vCPUs (Intel Xeon).", "HSE06 Fermi sheets at 295 K, with their orbits in a magnetic field, in our DFT code, in which at least one calculation stopped for want of memory: 28 s on 16 vCPUs (Intel Xeon).", "HSE06 Fermi sheets at 295 K, with their orbits in a magnetic field, in our DFT code (4 atoms): 73 s on 16 vCPUs (Intel Xeon).", "r²SCAN with spin–orbit coupling Fermi sheets at 295 K, with their orbits in a magnetic field, in our DFT code, in which at least one calculation stopped for want of memory: 25 s on 16 vCPUs (AMD EPYC).", "r²SCAN with spin–orbit coupling Fermi sheets at 295 K, with their orbits in a magnetic field, in our DFT code (4 atoms): 151 s on 16 vCPUs (Intel Xeon).", "r²SCAN phonons and their Hall coefficient, in our DFT code (4 atoms): 699 s on 32 vCPUs (Intel Xeon).", "PBEsol relaxation of the crystal, with a search for lower electronic states, in our DFT code (4 atoms): 21 s on 32 vCPUs (Intel Xeon).", "PBEsol phonons and their Hall coefficient, in our DFT code (4 atoms): 308 s on 32 vCPUs (AMD EPYC).", "RPBE relaxation of the crystal, with a search for lower electronic states, in our DFT code (4 atoms): 28 s on 32 vCPUs (Intel Xeon).", "RPBE phonons and their Hall coefficient, in our DFT code (4 atoms): 790 s on 32 vCPUs (AMD EPYC).", "r²SCAN Fermi sheets at 295 K, for the sum over their triangles, in our DFT code (4 atoms): 28 s on 16 vCPUs (Intel Xeon).", "PBEsol Fermi sheets at 295 K, for the sum over their triangles, in our DFT code, 2 runs (4 atoms): 41 to 218 s each on 16 vCPUs (AMD EPYC, Intel Xeon).", "LAK Fermi sheets at 295 K, for the sum over their triangles, in our DFT code (4 atoms): 76 s on 16 vCPUs (Intel Xeon).", "HSE06 Fermi sheets at 295 K, for the sum over their triangles, in our DFT code (4 atoms): 34 s on 16 vCPUs (Intel Xeon).", "r²SCAN with spin–orbit coupling Fermi sheets at 295 K, for the sum over their triangles, in our DFT code (4 atoms): 43 s on 16 vCPUs (AMD EPYC)."]}